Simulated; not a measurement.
{"formula": "C10H8Cl4O6Pb", "space_group": "C2/c", "property": "point defect", "of": {"defect": "Pb vacancy"}, "method": {"name": "r²SCAN+rVV10 supercell at one k-point, searched from several starting structures in PBEsol, corrected for its size, and set against HSE06's band edges", "program": "VASP 6.6.1, with our DFT code for the band edges and the permittivity, and pydefect 0.10.1 for the correction"}, "notes": ["Charges from +2 to −2 were calculated, in a supercell of 116 atoms whose images lie 12.4 Å apart. There, at one mean-value k-point, away from Γ, VASP relaxed nine defect structures with PBEsol, and then, with r²SCAN+rVV10, the best at each charge that the defect held. A relaxation stops, often at its first step in the second functional, once it is predicted to gain under 4 meV more in the first or 8 meV in the second, and that gain is counted. One that runs out of steps may have up to 50 meV left. The size correction (after Kumagai and Oba) uses a static permittivity of 4.3 to 5.6 by axis.", "Only the nearest neighbours are listed, so longer bonds may be left out.", "The remaining notes are on the crystal's structure and ground state.", "The gap in r²SCAN+rVV10 is typically 20 to 30% too narrow, by our tests."], "caution": "Some of these results are doubtful; see the notes after them.", "values": {"stable_charges": null, "transition_levels": null, "formation_energy_with_fermi_level_at_valence_band_top_eV": null, "formation_energy_with_fermi_level_in_mid_gap_eV": null}, "structure": {"cell": {"a": 12.976, "b": 15.784, "c": 7.795, "beta": 96.84}, "sites": [["Pb", "4e", 0, 0.048, 0.25], ["H", "8f", 0.1599, 0.123, 0.5217], ["H", "8f", 0.1851, 0.4113, 0.5262], ["H", "8f", 0.1924, 0.318, 0.6547], ["H", "8f", 0.2306, 0.4174, 0.7499], ["C", "8f", 0.1323, 0.1012, 0.8732], ["C", "8f", 0.1434, 0.247, 1.0047], ["C", "8f", 0.1932, 0.1788, 0.9368], ["C", "8f", 0.1999, 0.3179, 0.0673], ["C", "8f", 0.2298, 0.3786, 0.6337], ["O", "8f", 0.1007, 0.0534, 0.9851], ["O", "8f", 0.1166, 0.0873, 0.7144], ["O", "8f", 0.1659, 0.1355, 0.4002], ["Cl", "8f", 0.0116, 0.243, 1.0107], ["Cl", "8f", 0.1372, 0.4038, 0.1435]], "relaxed_in": "r²SCAN+rVV10", "starting_structure": "a measured one from the Crystallography Open Database"}, "ground_state": {"method": "r²SCAN+rVV10", "program": "our DFT code", "energy_above_hull_meV_per_atom": 291, "magnetic_order": "none"}, "notes_on_the_results": {"notes": ["The band edges are HSE06's, by our DFT code, 4.7 eV apart. Aligned by the mean electrostatic potential, HSE06's valence-band top lies 0.55 eV below r²SCAN+rVV10's, and its conduction-band bottom 0.37 eV above r²SCAN+rVV10's, whose gap is 3.76 eV with the supercell's settings. These values leave out spin–orbit coupling, which narrows the ground state's gap by 0.07 eV. Unless it is said below, a deep level stays put while those edges move, so its depth changes by that edge's shift.", "The defect's levels aren't settled, since at a charge of +2 a run didn't finish or didn't settle, and at a charge of 0 the whole cell rearranged. Started from the same rearrangement, the perfect supercell gains nothing that matters in PBEsol, so the rearrangement is the defect's own, and reaches too far for this cell.", "The study goes on without counting those runs of the defect, so none of the numbers below is settled. That leaves no calculated state at a charge of +2 and 0, though one there may be stable. It may lie far lower, so any formation energy below may be far too high, and any charge beyond those that were calculated is a guess. As the Fermi level rises through the gap, the defect's charge goes from 0 to −1, then −2. (0/−1) isn't settled: at a charge of 0, a state that holds its hole may be missing. (−1/−2) lies 1.04 eV above the valence-band top and 3.63 eV below the conduction-band bottom. It isn't known whether the defect can turn positive. At a charge of −1 the hole has a wide orbital made of the band's own states, so that hole's energy is counted from the valence-band top, and moves with it from r²SCAN to HSE06.", "At a charge of −1, with one unpaired electron, one O atom nearby moves 1.1 Å away from the site, and then has 1 H at 0.98 Å, while one other O atom moves 1.1 Å away from the site. At a charge of −2, one O atom nearby moves 1.1 Å away from the site, and then has 1 H at 0.98 Å, while one other O atom moves 1.1 Å away from the site.", "Formation energy, not settled: 1.57 eV with the Fermi level in mid-gap (4.96 eV or less at the valence-band top and −3.10 eV at the conduction-band bottom), with a chemical potential, counted from the element at 0 K, of −2.46 eV for Pb, in equilibrium with elemental C, solid CO₂ from the Materials Project, solid PbCl₂ from the Materials Project, solid (H₃O)Cl from the Materials Project and solid (H₃O)Cl·2H₂O from the Materials Project. By these energies the crystal can't form from Cl₂, H₂ and O₂ at 1000 K and 1 bar (−1.20 eV for Cl, −0.71 eV for H and −1.10 eV for O), so, of the growths that its competing phases allow, the one that needs the least of those gases is taken, whether or not it is the best. Where the energy is below zero, the defect would form until it had moved the Fermi level. These energies put the crystal 291 meV per atom above its competing phases of other formulas, so it is taken as level with them, which narrows the chemical potentials' range or fixes them.", "At a charge of −1 the defect can capture an electron from the conduction-band bottom, which frees 3.63 eV. Its luminescence isn't settled, since its levels aren't, so these numbers are only for information. The atoms then move, by 2.1 amu^½ Å in mass-weighted distance, and give 0.33 eV to phonons, so the emission peaks at 3.30 eV. Of that relaxation, 0.21 eV is the correction for the cell's size, mostly for the ions' polarisation beyond it. The motion and its forces are only those within the cell. By the forces that set off that motion, the phonons' mean energy is 74 meV, and so the Huang–Rhys factor is 4.4. That makes the band 0.37 eV wide at half its height in the cold, and 0.39 eV at 300 K. The two states' parabolas cross 8.3 eV up, which is the classical barrier to capture without light. Any error in HSE06's gap passes into these energies.", "At a charge of +2 and 0 at least one starting structure didn't settle, or rearranged the whole cell, and is left out.", "These further numbers aren't settled. A state at a charge of 0 isn't counted, since the whole cell rearranged. If it is counted, then by r²SCAN+rVV10's own states, at 0, −1 and −2, (0/−1) lies 0.44 eV above the valence-band top. A carrier in a wide orbital is counted from its band edge there, and moves with it from r²SCAN to HSE06. The energy of so spread a hole depends on the cell. At its one k-point, the perfect crystal's highest filled level lies 0.00 eV below the valence-band top.", "The remaining notes are on the crystal's structure and ground state.", "Its volume ends 5% smaller than in the measured structure from which it began."], "on_the_method": {"known_error": "This sort of defect wasn't checked systematically, but donors' levels deeper than 0.1 eV were 0.4 eV from measured ones on average, and anion vacancies' 0.6 eV; formation energies were 0.5 eV off for Schottky and Frenkel pairs, nearly all in halides, and a like calculation of neutral oxygen vacancies was 0.8 eV off."}}, "run_times": {"this_property": ["Our DFT code, r²SCAN single point, 2 runs (58 atoms): 10 s (12 k-points) and 22 s (54 k-points) on 16 vCPUs (AMD EPYC).", "Our DFT code, r²SCAN single point with band energies, 4 runs (58 atoms): from 14 s (12 k-points, bands at 10 k-points) to 28 s (12 k-points, bands at 47 k-points) on 16 vCPUs (AMD EPYC), summing to 79 s.", "Our DFT code, HSE06 single point with band energies (58 atoms, 8 k-points, bands at 1 k-point): 2.4 min on 32 vCPUs (AMD EPYC).", "Our DFT code, r²SCAN DFPT Γ-point phonons, permittivity and Born charges with their ground state (58 atoms, 12 k-points, further k-points of its own for the field's response): 2.6 min on 16 vCPUs (AMD EPYC).", "pydefect, finite-size charge corrections, 9 runs: 2 to 3 s each on 4 vCPUs (AMD EPYC), summing to 24 s.", "Its runs, timed or not, include those on the perfect crystal, and any on an element, but not those behind its hull of competing phases."]}}